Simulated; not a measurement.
{"material": "amorphous SiO₂/largely crystalline HfO₂ with an oxide layer of 50% Hg and 50% Zr", "family": "dipole layers between amorphous silica and largely crystalline hafnia", "design": {"dopant": "Zr", "codopant": "Hg", "share": 50}, "added_cations_1e14_per_cm2": {"Hg": 3.63, "Zr": 3.63}, "method": "Learned potentials made this structure. NEP89 quenched the two films, and PET-MAD relaxed them, and then, with every mass set to 25 u, melted the middle of the stack at 5000 K, held it at 3200 K for 4.5 ps, cooled it to 1400 K in 9 ps and then to 100 K, and relaxed it. r²SCAN at 500 eV (PAW, Γ point, dipole correction) then relaxed it for up to 12 steps, towards 0.12 eV/Å. Atoms tagged 0 stayed where the potentials put them, and those tagged 2 moved as one body. The undoped stacks' and crystalline oxides' values were calculated beforehand in the DFT code, with the same PAW files. A threshold shift is the vacuum step of a blank, which is the same stack with a layer of HfO₂, less this stack's.", "check_against_measurements": "This method missed its check: for six elements, differences between mean shifts were 0.32 V off, where 0.25 was allowed and predicting no change gives 0.44. That supports a large change's direction, and not its size. The other quantities are unchecked. No measured shift was compared for Hg. No measured shift was compared for Zr.", "limits": "There is no silicon channel, gate metal or fixed charge, and the layer was put at the interface by hand. The potentials have no explicit long-range electrostatics. PET-MAD's energies favour large dipoles more than r²SCAN's do, so it probably exaggerates differences between layers. The slab's free faces can set its gap. The melt's height is fixed by an assumed volume for each oxide, which the added thickness mostly repeats.", "note": "This is one small glass. Its step scatters from glass to glass by 0.6 to 1.2 V, depending on the layer, so only the mean of many is a prediction. A state's shares are as the DFT code divides it among the atoms, and another division would give other shares.", "zero_of_the_shifts": "The blank only adds HfO₂ to HfO₂, which should shift nothing, yet its vacuum step lies 0.26 ± 0.05 V from that of the stack with no layer, for an unknown cause. So the zero of these shifts is unsure by about that much, and those from the blank were mostly more negative than the measured ones.", "r2SCAN": {"vacuum_step_hafnia_less_silica_eV": 0.987, "slab_gap_eV": 0.852, "highest_filled_state_shares": {"Si": 0.0, "O": 0.96, "Hf": 0.04, "Zr": 0.0, "Hg": 0.0}, "lowest_empty_state_shares": {"Si": 0.04, "O": 0.49, "Hf": 0.01, "Zr": 0.01, "Hg": 0.45}, "threshold_shift_V": -2.513, "largest_force_left_eV_per_angstrom": 0.836, "dopants": {"Hg": {"effective_coordination_number": 2.63, "oxygen_bond_angstrom": 2.104, "share_of_its_oxygens_on_Si": 0.64, "share_of_its_oxygens_on_Hf": 0.55}, "Zr": {"effective_coordination_number": 4.95, "oxygen_bond_angstrom": 2.077, "share_of_its_oxygens_on_Si": 0.35, "share_of_its_oxygens_on_Hf": 0.8}}, "Si_O_Si_bridges": 39, "oxygens_on_one_Si": 18, "O_O_bonds": 0}, "structure_from_the_learned_potentials": {"cell_angstrom": [10.5, 10.5, 29.0], "elements": "Si Si O O Si O Si O Si Si O O O O O O Si O O Si O O Si O O O O O Si O O O O Si O O Si Si O O Si O Si Si O O Si Si O O O O O O Si O O O O O O O Si O O Si O Si Si O O Si O O O Hf Hf O Hf Hf O Hf Hf O O O O O O Hf O O O O O O O O O Hf Hf O O O Hf Hf O O O Hf O O O O Hf O Hf O O Hf Hf O Hf Hf Hf Hf O O O O O Hf O Hf O O O O O Hf O O O Hf O O O O O O O O Zr O O Zr Hg O Hg Zr Zr Hg O Hg", "tags": "10101111000111100010000110110000000110011110001110101001110001100001000111221222111212212211122122212112111212222121112212112121112222112121112211111111111111111111", "positions_angstrom": [[2.344, 6.858, 13.362], [3.743, 7.962, 6.053], [3.792, 6.21, 13.174], [6.683, 7.696, 7.948], [10.32, 6.225, 14.429], [1.082, 7.632, 9.435], [7.806, 0.029, 13.769], [2.761, 5.672, 9.145], [7.82, 4.75, 7.106], [2.595, 2.684, 7.382], [5.491, 1.182, 6.219], [1.67, 1.017, 14.203], [5.107, 3.381, 12.521], [7.372, 1.623, 13.781], [6.463, 9.783, 10.03], [7.615, 5.301, 8.624], [2.109, 6.927, 8.362], [10.08, 1.79, 8.219], [6.213, 6.721, 10.379], [6.416, 6.373, 8.832], [4.412, 10.348, 8.181], [3.906, 3.559, 7.702], [4.159, 0.345, 6.645], [0.518, 10.061, 12.035], [7.451, 9.555, 12.5], [9.396, 4.462, 6.942], [2.783, 3.538, 14.219], [4.758, 1.222, 10.643], [6.806, 7.455, 6.336], [1.114, 6.364, 7.23], [6.284, 1.548, 8.716], [2.072, 2.208, 8.819], [2.573, 7.153, 5.201], [4.028, 4.717, 8.822], [5.128, 5.672, 8.169], [0.17, 4.111, 9.479], [10.216, 8.549, 9.383], [6.64, 1.864, 7.15], [7.368, 5.939, 6.08], [1.4, 6.824, 12.092], [8.909, 6.485, 17.108], [2.388, 8.346, 14.042], [10.371, 0.377, 10.845], [9.496, 8.738, 6.408], [3.752, 9.564, 5.753], [1.523, 3.654, 6.709], [2.854, 1.984, 13.691], [0.538, 2.565, 9.297], [4.248, 3.862, 10.198], [0.493, 5.216, 5.013], [1.517, 6.034, 14.625], [6.892, 3.44, 6.873], [8.41, 10.158, 19.546], [9.544, 8.254, 7.969], [1.056, 6.641, 5.638], [8.919, 8.438, 10.433], [8.734, 0.481, 10.864], [0.376, 1.889, 10.758], [3.296, 7.754, 7.617], [2.926, 1.389, 6.492], [8.011, 1.134, 6.753], [0.265, 10.055, 9.494], [4.29, 2.651, 11.308], [10.473, 7.84, 5.456], [5.292, 7.533, 5.72], [9.605, 1.288, 6.725], [10.063, 10.273, 6.343], [5.422, 0.395, 9.412], [0.107, 3.94, 6.005], [7.954, 8.522, 5.866], [10.096, 2.412, 5.616], [7.834, 9.621, 10.91], [0.579, 3.026, 15.725], [3.85, 4.944, 16.099], [1.965, 3.982, 22.17], [8.685, 0.481, 23.552], [4.288, 2.305, 18.527], [4.683, 7.486, 21.977], [3.438, 0.483, 23.561], [6.099, 2.232, 22.451], [3.333, 3.803, 19.431], [2.347, 8.2, 16.237], [0.554, 9.577, 13.927], [9.936, 3.985, 21.966], [5.928, 1.563, 17.286], [9.935, 0.484, 21.97], [4.734, 2.236, 23.928], [5.869, 9.156, 20.269], [4.684, 0.486, 21.974], [0.852, 5.733, 22.452], [0.812, 4.225, 18.055], [6.13, 5.574, 20.377], [6.143, 2.166, 20.106], [9.933, 7.484, 21.967], [1.964, 7.485, 22.172], [6.062, 3.699, 15.253], [9.982, 2.235, 23.926], [7.542, 9.234, 23.976], [7.542, 5.729, 23.981], [5.913, 1.685, 15.319], [6.099, 9.233, 22.454], [4.314, 0.328, 18.983], [0.93, 5.805, 20.325], [2.292, 2.233, 23.987], [1.26, 1.328, 16.384], [6.54, 0.256, 19.274], [1.771, 6.61, 17.292], [2.293, 9.234, 23.986], [3.284, 7.21, 19.695], [3.437, 7.483, 23.563], [7.214, 0.483, 22.16], [4.684, 3.99, 21.976], [1.964, 0.483, 22.173], [0.632, 9.206, 20.205], [0.851, 2.232, 22.455], [5.892, 6.551, 15.148], [1.282, 7.468, 19.199], [8.778, 5.241, 19.985], [9.983, 9.229, 23.926], [8.688, 7.479, 23.553], [10.202, 0.514, 19.751], [7.541, 2.23, 23.975], [4.368, 8.753, 18.66], [5.848, 5.311, 16.715], [0.85, 9.232, 22.455], [4.341, 5.487, 19.581], [7.214, 3.983, 22.161], [4.247, 8.646, 16.428], [5.557, 4.04, 18.304], [9.302, 10.451, 14.282], [7.211, 7.481, 22.168], [3.437, 3.983, 23.562], [9.983, 5.73, 23.923], [8.687, 3.98, 23.551], [0.734, 2.199, 20.374], [2.383, 8.965, 18.13], [4.734, 5.734, 23.938], [1.125, 9.743, 15.906], [2.291, 5.734, 23.982], [10.445, 4.004, 19.784], [0.172, 0.863, 17.907], [2.888, 2.272, 17.055], [4.736, 9.235, 23.932], [6.097, 5.73, 22.459], [7.801, 5.316, 17.52], [9.822, 5.182, 13.331], [8.054, 7.677, 16.444], [4.23, 1.41, 14.403], [6.684, 10.11, 14.925], [9.796, 7.165, 18.316], [8.843, 2.691, 19.363], [5.147, 6.706, 18.018], [4.495, 4.607, 14.089], [6.245, 9.339, 17.778], [2.929, 2.133, 12.065], [6.272, 8.414, 16.0], [8.448, 7.636, 20.085], [9.883, 5.817, 15.959], [8.217, 3.621, 13.238], [1.758, 4.49, 16.389], [7.338, 3.99, 19.524], [0.712, 5.259, 11.028], [10.14, 7.793, 14.159], [7.095, 5.322, 11.637]]}, "structure_after_r2SCAN": {"cell_angstrom": [10.5, 10.5, 29.0], "elements": "Si Si O O Si O Si O Si Si O O O O O O Si O O Si O O Si O O O O O Si O O O O Si O O Si Si O O Si O Si Si O O Si Si O O O O O O Si O O O O O O O Si O O Si O Si Si O O Si O O O Hf Hf O Hf Hf O Hf Hf O O O O O O Hf O O O O O O O O O Hf Hf O O O Hf Hf O O O Hf O O O O Hf O Hf O O Hf Hf O Hf Hf Hf Hf O O O O O Hf O Hf O O O O O Hf O O O Hf O O O O O O O O Zr O O Zr Hg O Hg Zr Zr Hg O Hg", "tags": "10101111000111100010000110110000000110011110001110101001110001100001000111221222111212212211122122212112111212222121112212112121112222112121112211111111111111111111", "positions_angstrom": [[1.937, 6.385, 13.34], [3.743, 7.962, 6.053], [3.332, 5.685, 13.057], [6.683, 7.696, 7.948], [9.846, 5.911, 14.41], [1.086, 7.636, 9.43], [7.738, -0.256, 13.881], [2.761, 5.669, 9.149], [7.82, 4.75, 7.106], [2.595, 2.684, 7.382], [5.491, 1.182, 6.219], [1.588, 0.685, 14.133], [5.257, 3.377, 12.457], [7.359, 1.373, 13.927], [6.44, 9.763, 10.031], [7.615, 5.301, 8.624], [2.109, 6.927, 8.362], [10.08, 1.79, 8.219], [6.249, 6.661, 10.42], [6.416, 6.373, 8.832], [4.412, 10.348, 8.181], [3.906, 3.559, 7.702], [4.159, 0.345, 6.645], [0.354, 9.914, 12.064], [7.42, 9.438, 12.494], [9.396, 4.462, 6.942], [2.597, 3.171, 14.45], [4.75, 1.205, 10.639], [6.806, 7.455, 6.336], [1.114, 6.364, 7.23], [6.284, 1.548, 8.716], [2.072, 2.208, 8.819], [2.573, 7.153, 5.201], [4.028, 4.717, 8.822], [5.128, 5.672, 8.169], [0.106, 4.028, 9.42], [10.205, 8.543, 9.389], [6.64, 1.864, 7.15], [7.368, 5.939, 6.08], [1.058, 6.761, 12.049], [8.587, 5.844, 17.183], [2.079, 7.794, 14.143], [10.326, 0.325, 10.886], [9.496, 8.738, 6.408], [3.752, 9.564, 5.753], [1.523, 3.654, 6.709], [2.75, 1.721, 13.744], [0.537, 2.498, 9.316], [4.22, 3.832, 10.2], [0.493, 5.216, 5.013], [0.958, 5.424, 14.336], [6.892, 3.44, 6.873], [8.146, 9.717, 19.516], [9.544, 8.254, 7.969], [1.056, 6.641, 5.638], [8.887, 8.419, 10.405], [8.689, 0.465, 10.877], [0.391, 1.822, 10.782], [3.296, 7.754, 7.617], [2.926, 1.389, 6.492], [8.011, 1.134, 6.753], [0.25, 10.047, 9.514], [4.275, 2.604, 11.322], [10.473, 7.84, 5.456], [5.292, 7.533, 5.72], [9.605, 1.288, 6.725], [10.063, 10.273, 6.343], [5.422, 0.385, 9.406], [0.107, 3.94, 6.005], [7.954, 8.522, 5.866], [10.096, 2.412, 5.616], [7.812, 9.588, 10.914], [0.166, 2.659, 15.604], [3.549, 4.701, 16.24], [1.724, 3.441, 22.164], [8.444, -0.06, 23.546], [3.998, 1.84, 18.505], [4.442, 6.946, 21.97], [3.197, -0.058, 23.555], [5.858, 1.692, 22.445], [3.048, 3.298, 19.448], [2.11, 7.877, 16.336], [0.43, 9.206, 13.9], [9.695, 3.444, 21.959], [5.657, 1.191, 17.271], [9.694, -0.057, 21.963], [4.493, 1.695, 23.922], [5.597, 8.634, 20.252], [4.443, -0.054, 21.967], [0.611, 5.192, 22.445], [0.508, 3.748, 18.002], [5.912, 5.043, 20.364], [5.852, 1.704, 20.082], [9.692, 6.943, 21.96], [1.723, 6.944, 22.165], [5.823, 3.387, 15.318], [9.741, 1.695, 23.919], [7.301, 8.693, 23.969], [7.301, 5.188, 23.974], [5.761, 1.398, 15.366], [5.858, 8.692, 22.447], [4.091, -0.144, 18.917], [0.673, 5.281, 20.288], [2.051, 1.692, 23.981], [0.901, 0.987, 16.352], [6.294, -0.204, 19.379], [1.368, 6.226, 17.133], [2.052, 8.693, 23.98], [2.993, 6.657, 19.621], [3.196, 6.942, 23.557], [6.973, -0.058, 22.154], [4.443, 3.45, 21.97], [1.723, -0.058, 22.167], [0.346, 8.656, 20.165], [0.61, 1.692, 22.449], [5.424, 6.104, 15.06], [0.985, 6.95, 19.209], [8.55, 4.685, 20.005], [9.742, 8.688, 23.92], [8.447, 6.938, 23.546], [9.948, 0.011, 19.739], [7.3, 1.69, 23.968], [4.153, 8.259, 18.756], [5.739, 5.023, 16.848], [0.61, 8.691, 22.448], [4.079, 4.946, 19.662], [6.973, 3.442, 22.155], [4.034, 8.257, 16.41], [5.243, 3.648, 18.274], [9.233, 10.158, 14.382], [6.97, 6.94, 22.162], [3.196, 3.442, 23.556], [9.742, 5.189, 23.916], [8.446, 3.439, 23.544], [0.519, 1.664, 20.35], [2.153, 8.504, 18.204], [4.493, 5.193, 23.931], [0.97, 9.433, 15.847], [2.05, 5.193, 23.976], [10.207, 3.458, 19.809], [-0.131, 0.412, 17.859], [2.554, 1.87, 17.022], [4.495, 8.695, 23.926], [5.856, 5.19, 22.453], [7.641, 4.557, 17.59], [8.963, 5.075, 13.32], [7.443, 6.778, 16.531], [4.186, 1.12, 14.274], [6.577, 9.771, 14.956], [9.436, 6.653, 18.29], [8.597, 2.125, 19.441], [4.986, 6.366, 18.1], [4.234, 4.482, 14.381], [6.072, 8.945, 17.757], [2.969, 2.144, 12.148], [5.992, 8.072, 16.056], [8.177, 6.994, 20.161], [9.515, 5.367, 15.917], [8.41, 3.192, 13.808], [1.413, 4.114, 16.361], [7.101, 3.451, 19.528], [0.523, 5.283, 10.866], [9.829, 7.501, 14.21], [6.111, 5.039, 11.617]]}, "run_times": ["melt and quench of 2 cells with the learned potential PET-MAD, 64 runs (164 atoms): 2,432 to 6,068 s each on 4 vCPUs (AMD EPYC, Intel Xeon).", "r²SCAN relaxation, 117 runs (164 atoms): 139 to 2,108 s each on 16 vCPUs (AMD EPYC, Intel Xeon).", "HSE06 single point, 2 runs (164 atoms): 415 to 482 s each on 16 vCPUs (AMD EPYC)."]}